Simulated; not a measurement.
{"formula": "La3PSe2", "space_group": "P-3m1", "property": "Bader charges", "method": {"name": "r²SCAN+rVV10, with Bader's analysis of the density", "program": "our DFT code", "known_error": "In our tests on over 100 crystals, our DFT code's and VASP's mean charges of an element differed by 0.01 e in the median, and by about 0.3 e at most, in perchlorates, where our DFT code's match a calculation with all the electrons."}, "notes": ["A Bader charge is not an oxidation state: in a salt it's usually smaller, and in an alloy it also counts how the atoms share the space.", "Our own script averages the atoms' charges, and gives any maximum of the density on a bond between two like atoms of a non-metal or metalloid to those atoms.", "Electrons between the atoms, as in an electride, count as an atom's unless the density has a maximum there."], "structure": {"cell": {"a": 4.279, "c": 10.574}, "sites": [["La", "1a", 0, 0, 0], ["La", "2d", "1/3", "2/3", 0.3444], ["P", "1b", 0, 0, 0.5], ["Se", "2d", "1/3", "2/3", 0.8327]], "relaxed_in": "r²SCAN+rVV10", "starting_structure": "a calculated one from the Open Quantum Materials Database"}, "values": {"mean_charges_e": {"La": 1.6, "P": -1.85, "Se": -1.48}, "mean_basin_volumes_Å3": {"La": 23.1, "P": 32.1, "Se": 33.2}}, "ground_state": {"method": "r²SCAN+rVV10", "program": "our DFT code", "energy_above_hull_meV_per_atom": 15, "magnetic_order": "none"}, "notes_on_the_results": {"notes": ["The remaining notes are on the crystal's structure and ground state.", "The crystal lies 15 meV per atom above another structure of this formula, one built by analogy with a form of La₃PTe₂, in space group C2/m."]}, "run_times": {"this_property": ["Our DFT code, r²SCAN+rVV10 single point with Bader charges (6 atoms, 576 k-points): 25 s on 4 vCPUs (Intel Xeon)."]}}